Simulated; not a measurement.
{"molecule": "NiH(dmap)", "what": "How (1-dimethylamino-2-propoxo)hydridonickel ionises, takes up an electron and breaks into ions, in the gas", "formula": "C5H13NNiO", "ligands": {"dmap": "1-dimethylamino-2-propoxo"}, "about": "Each species is calculated as one molecule in vacuum, in its lowest form found. Molecules are chosen to fill series, and some have never been made.", "series": ["The ions of Ni(dmap)X, in the gas", "The ions of NiHX, in the gas", "The ions of NiH₂₋ₙ(dmap)ₙ, in the gas", "Ions by the loss of X from Ni(dmap)X, in the gas", "Ions by the loss of H from NiHX, in the gas", "Ions by the loss of dmap from Ni(dmap)X, in the gas", "Ions by the loss of X from NiHX, in the gas"], "method": {"program": "PySCF 2.15.1, with density fitting. Our own code converges most of its orbitals, by direct minimisation, moves the atoms, and does some of its sums in a faster order.", "structures": "Relaxed in ωB97X-D3(BJ) and def2-TZVP (def2-SVP on C and H past 12 atoms), with core potentials beyond Kr, and with diffuse s and p functions for an anion. Differences of its forces gave the harmonic vibrations. Hirshfeld's charges and spins rest on spherical, spin-restricted Hartree–Fock atoms in their ground configurations, with fractional fillings.", "search": "A neutral's shapes, conformers and spins were searched with the learned potential OrbMol-v2, and then with DFT. Each ion was relaxed in its likely spins, first in def2-SVP, from the neutral's structure, from forms that the potential proposed and, with up to 8 atoms, from stretched and bent ones. dmap⁺ also started with a hydrogen moved on to the radical's N, O or S. An ion is given in the lowest form that any start reached, even if its bonds changed. Other isomers weren't searched for, and may lie lower.", "energies": "Differences of single points on those structures, with all electrons and scalar relativity (X2C), in x2c-TZVPPall with diffuse s, p and d functions (on H, x2c-TZVPall with a diffuse s). Each electronic state is the lowest found in ωB97X-D3(BJ), and the other methods start from it. Open shells are unrestricted, and so is a singlet where that was found to lower it. The main method is ωB97M-V, whose VV10 term is added after convergence, and B2GP-PLYP is a double hybrid. Each species has the spin that is lowest in ωB97M-V, unless all three other functionals put another lower. PBE0, and r²SCAN more so, tend to spread a hole or an extra electron too widely, which makes such ions too stable. An anion counts only if it holds its electron, in ωB97M-V and at its own structure, since the energy of one that doesn't depends on the basis.", "shared_terms": "Every method's value includes the same spin–orbit shift, from two-component X2C with Boettger's screening, in a split-valence basis, with 30% exact and 70% non-collinear Slater exchange, whose spin part is scaled where a transition metal's spin would otherwise change. In tests that scaling itself lowered a state by up to 0.14 eV (2% of an ionisation energy), and which states had it isn't recorded. The shift can also miss much of a degenerate level's lowering, which matters most in small radicals of heavy metals. Adiabatic values and thresholds are for 0 K, with the same unscaled zero-point energies. Vertical ones have none. An affinity is positive where the anion lies below the neutral.", "neutrals_whose_search_was_refined_in_PBE0-D3(BJ)_in_dft": ["NiH(dmap)", "Ni(dmap)", "dmap"]}, "checks_against_measurements": ["On 24 measured vertical ionisation energies of transition metals' compounds (d⁰ and d¹⁰ halides and oxides, metallocenes and two carbonyls), ωB97M-V is off by a mean of 0.22 eV (2.3%), which passes the limit of 5% that was set beforehand, as do its trends. It had no case like this one, so this counts as unchecked.", "On 23 measured adiabatic ionisation energies of transition metals' compounds (small oxides, carbonyls, Cp compounds and three monofluorides), ωB97M-V is off by a mean of 0.22 eV (2.9%), which passes the limit of 5% that was set beforehand, as do its trends. It had no case like this one, so this counts as unchecked.", "On 36 measured adiabatic electron affinities of transition metals' compounds (mostly oxides and carbonyls, with only two halides), ωB97M-V is off by a mean of 0.20 eV (9.8%), which passes the limit of 12% that was set beforehand, as do its trends. It had no case like this one, so this counts as unchecked.", "On 14 measured vertical detachment energies (two thirds of them of metal halides' closed-shell anions), ωB97M-V is off by a mean of 0.13 eV (2.7%), but that is too few to judge. It gave no value for 1 more. Its mean signed error is -2.0%, and its largest is 0.22 eV. Its differences between related molecules are 17% off, and 5 of the 5 that are clearly not zero have the right sign. The other methods' mean errors are PBE0-D3(BJ) 11.1% on 14, r²SCAN-D4 15.0% on 14, B2GP-PLYP-D3(BJ) 5.4% on 14, CCSD(T) 1.2% on 14.", "On 16 measured thresholds of dissociative ionisation (of halomethanes, three hydrides and three carbonyls), ωB97M-V is off by a mean of 0.25 eV (2.1%), which passes the limit of 3% that was set beforehand, as do its trends. It had no case like this one, so this counts as unchecked.", "Vertical affinities and the other thresholds have no check of their own."], "check_of_the_search": "120 of these molecules, of up to 25 atoms, were drawn at random and calculated again from other starts, with twice the search. Of 63 main-group ones, 59 kept their ionisation energies and adiabatic affinity within 0.05 eV (about 0.5% of an ionisation energy), and in 1 a value changed by over 0.2 eV or only one search found the ion. Of 57 with a transition metal, 54 kept their ionisation energies and adiabatic affinity within 0.05 eV (about 0.5% of an ionisation energy), and in none a value changed by over 0.2 eV or only one search found the ion.", "check_in_a_second_code": "Psi4 1.11 repeated ωB97M-V's single points for 56 small molecules drawn at random, from its own first guess and with no search for the electronic state. Of 99 adiabatic ionisation energies and affinities, 88 agree within 0.02 eV (about 0.2% of an ionisation energy, or 1% of an affinity), and 9 differ by over 0.1 eV. In 8 of those Psi4's total energies are the higher, as they would be if it stopped in a higher state. The median difference is 0.3 meV. ", "doubts": ["Some of these results are doubtful; see the notes after them."], "ionisation": {"vertical_ionisation_energy": {"eV": {"ωB97M-V": 8.52, "PBE0-D3(BJ)": 8.26, "r²SCAN-D4": 7.82, "B2GP-PLYP-D3(BJ)": 8.73}, "agreement": "They agree on its sign, and span 0.91 eV (11% of ωB97M-V's).", "of_which_eV": {"spin–orbit": 0.0}}, "adiabatic_ionisation_energy": {"eV": {"ωB97M-V": 8.01, "PBE0-D3(BJ)": 7.85, "r²SCAN-D4": 7.42, "B2GP-PLYP-D3(BJ)": 8.21}, "agreement": "They agree on its sign, and span 0.79 eV (10% of ωB97M-V's).", "of_which_eV": {"zero-point": 0.08, "spin–orbit": 0.0}}, "the_ion's_relaxation_from_the_neutral's_structure_in_ωB97M-V_eV": -0.59, "the_orbital_that_is_emptied_in_ωB97M-V": {"percent_on": {"H 1s": 30, "Ni 3d": 27, "N 2p": 18, "Ni 4s": 15}, "rms_radius_Å": 1.7, "without_that_electron_it_is_a": "doublet"}}, "attachment": {"vertical_electron_affinity": {"eV": {"ωB97M-V": 0.49, "PBE0-D3(BJ)": 0.42, "r²SCAN-D4": 0.52, "B2GP-PLYP-D3(BJ)": 1.04}, "agreement": "They agree on its sign, and span 0.62 eV (127% of ωB97M-V's).", "of_which_eV": {"spin–orbit": 0.0}}, "adiabatic_electron_affinity": {"eV": {"ωB97M-V": 0.86, "PBE0-D3(BJ)": 0.77, "r²SCAN-D4": 0.77, "B2GP-PLYP-D3(BJ)": 1.34}, "agreement": "They agree on its sign, and span 0.57 eV (66% of ωB97M-V's).", "of_which_eV": {"zero-point": 0.1, "spin–orbit": 0.0}}, "anion's_vertical_detachment_energy": {"eV": {"ωB97M-V": 1.02, "PBE0-D3(BJ)": 0.94, "r²SCAN-D4": 0.99, "B2GP-PLYP-D3(BJ)": 1.54}, "agreement": "They agree on its sign, and span 0.60 eV (59% of ωB97M-V's).", "of_which_eV": {"spin–orbit": -0.01}}, "the_ion's_relaxation_from_the_neutral's_structure_in_ωB97M-V_eV": -0.27, "the_extra_electron's_orbital_in_the_relaxed_anion_in_ωB97M-V": {"percent_on": {"Ni 3d": 91, "O 2p": 6}, "rms_radius_Å": 1.0, "without_that_electron_it_is_a": "triplet"}}, "breaking": {"a_threshold_is": "The least energy that an electron has to bring, for two parts at rest in their lowest forms. An ion can appear later than that, since no barrier or rate of breaking is calculated, and attachment happens only at the molecule's resonances, which aren't calculated either. A negative threshold means that the step gives out energy. To break a bond into neutrals or an ion pair, an electron usually has to excite the molecule first, which can take several eV more than the energy given. Only the breaks that are listed were calculated, and another, such as one within a ligand or the loss of H2 or HX, may need less.", "breaks": [{"parts": [{"species": "Ni(dmap)", "name": "(1-dimethylamino-2-propoxo)nickel", "spins": {"Ni(dmap)": "doublet", "Ni(dmap)⁺": "triplet", "Ni(dmap)⁻": "triplet"}, "in_ωB97M-V_eV": {"adiabatic ionisation energy": 6.43, "adiabatic electron affinity": 0.26}}, {"species": "H", "name": "hydrogen atom", "spins": {"H": "doublet", "H⁺": "singlet", "H⁻": "singlet"}, "in_ωB97M-V_eV": {"adiabatic ionisation energy": 13.45, "adiabatic electron affinity": 0.76}}], "thresholds": [{"bond dissociation energy at 0 K": "NiH(dmap) → Ni(dmap) + H", "eV": {"ωB97M-V": 2.83, "PBE0-D3(BJ)": 2.81, "r²SCAN-D4": 3.01, "B2GP-PLYP-D3(BJ)": 3.38}, "agreement": "They agree on its sign, and span 0.57 eV (20% of ωB97M-V's).", "of_which_eV": {"zero-point": -0.18, "spin–orbit": 0.0}}, {"dissociative ionisation": "e⁻ + NiH(dmap) → Ni(dmap)⁺ + H + 2 e⁻", "eV": {"ωB97M-V": 9.26, "PBE0-D3(BJ)": 9.07, "r²SCAN-D4": 9.17, "B2GP-PLYP-D3(BJ)": 9.19}, "agreement": "They agree on its sign, and span 0.19 eV (2% of ωB97M-V's).", "of_which_eV": {"zero-point": -0.14, "spin–orbit": 0.0}, "dissociation_energy_of_NiH(dmap)⁺_into_these_in_ωB97M-V_eV": 1.24}, {"dissociative ionisation": "e⁻ + NiH(dmap) → Ni(dmap) + H⁺ + 2 e⁻", "eV": {"ωB97M-V": 16.28, "PBE0-D3(BJ)": 16.44, "r²SCAN-D4": 16.61, "B2GP-PLYP-D3(BJ)": 16.95}, "agreement": "They agree on its sign, and span 0.67 eV (4% of ωB97M-V's).", "of_which_eV": {"zero-point": -0.18, "spin–orbit": 0.0}, "dissociation_energy_of_NiH(dmap)⁺_into_these_in_ωB97M-V_eV": 8.27}, {"dissociative attachment": "e⁻ + NiH(dmap) → Ni(dmap)⁻ + H", "eV": {"ωB97M-V": 2.57, "PBE0-D3(BJ)": 2.42, "r²SCAN-D4": 2.51, "B2GP-PLYP-D3(BJ)": 2.86}, "agreement": "They agree on its sign, and span 0.44 eV (17% of ωB97M-V's).", "of_which_eV": {"zero-point": -0.23, "spin–orbit": 0.0}, "dissociation_energy_of_NiH(dmap)⁻_into_these_in_ωB97M-V_eV": 3.43}, {"dissociative attachment": "e⁻ + NiH(dmap) → Ni(dmap) + H⁻", "eV": {"ωB97M-V": 2.07, "PBE0-D3(BJ)": 2.22, "r²SCAN-D4": 2.33, "B2GP-PLYP-D3(BJ)": 2.87}, "agreement": "They agree on its sign, and span 0.80 eV (39% of ωB97M-V's).", "of_which_eV": {"zero-point": -0.18, "spin–orbit": 0.0}, "dissociation_energy_of_NiH(dmap)⁻_into_these_in_ωB97M-V_eV": 2.92}, {"ion pair": "e⁻ + NiH(dmap) → Ni(dmap)⁺ + H⁻ + e⁻", "eV": {"ωB97M-V": 8.49, "PBE0-D3(BJ)": 8.49, "r²SCAN-D4": 8.49, "B2GP-PLYP-D3(BJ)": 8.68}, "agreement": "They agree on its sign, and span 0.19 eV (2% of ωB97M-V's).", "of_which_eV": {"zero-point": -0.14, "spin–orbit": 0.0}}]}, {"parts": [{"species": "NiH", "name": "nickel monohydride", "spins": {"NiH": "doublet", "NiH⁺": "triplet", "NiH⁻": "triplet"}, "in_ωB97M-V_eV": {"adiabatic ionisation energy": 8.58, "adiabatic electron affinity": 0.34}}, {"species": "dmap", "name": "1-dimethylamino-2-propoxyl radical", "spins": {"dmap": "doublet", "dmap⁺": "singlet", "dmap⁻": "singlet"}, "in_ωB97M-V_eV": {"adiabatic ionisation energy, to dmap⁺ (rearranged)": 4.3, "adiabatic electron affinity": 1.8}, "notes": ["dmap⁺ has 1 stretched or broken C–H bond (2.26 Å) and 1 new N–H contact at a bonding distance (1.04 Å).", "In the search's def2-SVP, the lowest form with the neutral's bonds is a triplet 3.4 eV higher, which may not be a minimum."]}], "thresholds": [{"bond dissociation energy at 0 K": "NiH(dmap) → NiH + dmap", "eV": {"ωB97M-V": 3.61, "PBE0-D3(BJ)": 3.54, "r²SCAN-D4": 3.75, "B2GP-PLYP-D3(BJ)": 4.23}, "agreement": "They agree on its sign, and span 0.69 eV (19% of ωB97M-V's).", "of_which_eV": {"zero-point": -0.17, "spin–orbit": -0.01}}, {"dissociative ionisation": "e⁻ + NiH(dmap) → NiH⁺ + dmap + 2 e⁻", "eV": {"ωB97M-V": 12.2, "PBE0-D3(BJ)": 12.04, "r²SCAN-D4": 12.29, "B2GP-PLYP-D3(BJ)": 12.37}, "agreement": "They agree on its sign, and span 0.33 eV (3% of ωB97M-V's).", "of_which_eV": {"zero-point": -0.17, "spin–orbit": -0.01}, "dissociation_energy_of_NiH(dmap)⁺_into_these_in_ωB97M-V_eV": 4.18}, {"dissociative ionisation": "e⁻ + NiH(dmap) → NiH + dmap⁺ (rearranged) + 2 e⁻", "eV": {"ωB97M-V": 7.91, "PBE0-D3(BJ)": 8.0, "r²SCAN-D4": 8.38, "B2GP-PLYP-D3(BJ)": 8.4}, "agreement": "They agree on its sign, and span 0.49 eV (6% of ωB97M-V's).", "of_which_eV": {"zero-point": -0.05, "spin–orbit": -0.01}, "dissociation_energy_of_NiH(dmap)⁺_into_these_in_ωB97M-V_eV": -0.1}, {"dissociative attachment": "e⁻ + NiH(dmap) → NiH⁻ + dmap", "eV": {"ωB97M-V": 3.27, "PBE0-D3(BJ)": 3.07, "r²SCAN-D4": 3.14, "B2GP-PLYP-D3(BJ)": 3.85}, "agreement": "They agree on its sign, and span 0.78 eV (24% of ωB97M-V's).", "of_which_eV": {"zero-point": -0.2, "spin–orbit": -0.02}, "dissociation_energy_of_NiH(dmap)⁻_into_these_in_ωB97M-V_eV": 4.12}, {"dissociative attachment": "e⁻ + NiH(dmap) → NiH + dmap⁻", "eV": {"ωB97M-V": 1.81, "PBE0-D3(BJ)": 1.92, "r²SCAN-D4": 2.19, "B2GP-PLYP-D3(BJ)": 2.34}, "agreement": "They agree on its sign, and span 0.53 eV (29% of ωB97M-V's).", "of_which_eV": {"zero-point": -0.22, "spin–orbit": -0.01}, "dissociation_energy_of_NiH(dmap)⁻_into_these_in_ωB97M-V_eV": 2.67}, {"ion pair": "e⁻ + NiH(dmap) → NiH⁻ + dmap⁺ (rearranged) + e⁻", "eV": {"ωB97M-V": 7.57, "PBE0-D3(BJ)": 7.53, "r²SCAN-D4": 7.77, "B2GP-PLYP-D3(BJ)": 8.02}, "agreement": "They agree on its sign, and span 0.49 eV (6% of ωB97M-V's).", "of_which_eV": {"zero-point": -0.07, "spin–orbit": -0.02}}]}], "notes": ["In ωB97M-V the lowest dissociative ionisation here is e⁻ + NiH(dmap) → NiH + dmap⁺ (rearranged) + 2 e⁻, at 7.91 eV. It's the lowest in the other methods too.", "Of the thresholds given, the lowest whose ion keeps its own bonds is e⁻ + NiH(dmap) → Ni(dmap)⁺ + H + 2 e⁻, at 9.26 eV.", "In ωB97M-V the form found of NiH(dmap)⁺ lies 0.10 eV above NiH and dmap⁺ (rearranged), so it's at best metastable, and a loose complex of those would be lower.", "In ωB97M-V the lowest dissociative attachment here is e⁻ + NiH(dmap) → NiH + dmap⁻, at 1.81 eV. It's the lowest in the other methods too."]}, "structures": [{"species": "NiH(dmap)", "spin": "triplet", "⟨S²⟩_in_ωB97M-V": 2.01, "spins_relaxed": ["singlet", "triplet"], "electronic_energies_of_other_low_spins_over_this_one_eV": {"singlet": {"ωB97M-V": 0.35, "PBE0-D3(BJ)": 0.37, "r²SCAN-D4": 0.37, "B2GP-PLYP-D3(BJ)": 0.47, "note": "This is a mixture of spins (⟨S²⟩ is 0.62 in ωB97M-V), so the pure singlet's gap may differ much."}}, "in_ωB97X-D3(BJ)": {"parts": [{"part": "Ni", "count": 1, "Hirshfeld_charge_e": 0.26, "Hirshfeld_spin": 1.71}, {"part": "H", "count": 1, "distances_Å": {"Ni–H": 1.561}, "Hirshfeld_charge_e": -0.19, "Hirshfeld_spin": 0.04}, {"part": "dmap", "count": 1, "distances_Å": {"Ni–O": 1.813, "Ni–N": 2.082}, "Hirshfeld_charge_e": -0.07, "Hirshfeld_spin": 0.25}], "angles_degrees": {"H–Ni–N": [106], "H–Ni–O": [153], "N–Ni–O": [87]}, "zero_point_energy_eV": 4.901, "atoms_Å": "Ni 0.000 0.000 0.000; H 1.167 0.487 0.915; O -1.748 -0.150 -0.456; C -2.256 -1.455 -0.498; C -3.363 -1.574 -1.541; C -1.110 -2.429 -0.804; N 0.076 -2.080 0.007; C -0.082 -2.490 1.409; C 1.310 -2.639 -0.550; H -2.693 -1.719 0.490; H -2.973 -1.308 -2.537; H -4.178 -0.877 -1.298; H -3.775 -2.596 -1.582; H -0.828 -2.303 -1.862; H -1.396 -3.487 -0.647; H 0.784 -2.139 1.987; H -0.161 -3.590 1.493; H -0.986 -2.033 1.833; H 2.166 -2.296 0.049; H 1.288 -3.745 -0.551; H 1.442 -2.288 -1.584"}}, {"species": "NiH(dmap)⁺", "spin": "doublet", "⟨S²⟩_in_ωB97M-V": 0.79, "spins_relaxed": ["doublet", "quartet"], "electronic_energies_of_other_low_spins_over_this_one_eV": {"quartet": {"ωB97M-V": 0.42, "PBE0-D3(BJ)": 0.38, "r²SCAN-D4": 0.58, "B2GP-PLYP-D3(BJ)": 0.38}}, "starts_relaxed": {"by the learned potential": 44, "by DFT": 6}, "in_ωB97X-D3(BJ)": {"parts": [{"part": "Ni", "count": 1, "Hirshfeld_charge_e": 0.47, "Hirshfeld_spin": 0.69}, {"part": "H", "count": 1, "distances_Å": {"Ni–H": 1.464}, "Hirshfeld_charge_e": -0.03, "Hirshfeld_spin": -0.03}, {"part": "dmap", "count": 1, "distances_Å": {"Ni–O": 1.74, "Ni–N": 1.871}, "Hirshfeld_charge_e": 0.56, "Hirshfeld_spin": 0.34}], "angles_degrees": {"H–Ni–N": [89], "H–Ni–O": [158], "N–Ni–O": [92]}, "zero_point_energy_eV": 4.979, "atoms_Å": "Ni 0.000 0.000 0.000; H 1.226 0.091 0.795; O -1.707 -0.062 -0.333; C -2.255 -1.376 -0.416; C -3.344 -1.428 -1.477; C -1.080 -2.299 -0.720; N 0.106 -1.865 0.108; C -0.050 -2.293 1.527; C 1.363 -2.419 -0.461; H -2.699 -1.611 0.568; H -2.941 -1.152 -2.463; H -4.150 -0.727 -1.218; H -3.770 -2.441 -1.537; H -0.794 -2.184 -1.776; H -1.280 -3.365 -0.525; H 0.827 -1.974 2.101; H -0.136 -3.390 1.555; H -0.952 -1.842 1.959; H 2.209 -2.143 0.179; H 1.276 -3.516 -0.509; H 1.517 -2.024 -1.474"}}, {"species": "NiH(dmap)⁻", "spin": "doublet", "⟨S²⟩_in_ωB97M-V": 0.76, "spins_relaxed": ["doublet", "quartet"], "starts_relaxed": {"by the learned potential": 24, "by DFT": 3}, "in_ωB97X-D3(BJ)": {"parts": [{"part": "Ni", "count": 1, "Hirshfeld_charge_e": -0.2, "Hirshfeld_spin": 0.96}, {"part": "H", "count": 1, "distances_Å": {"Ni–H": 1.588}, "Hirshfeld_charge_e": -0.27, "Hirshfeld_spin": -0.01}, {"part": "dmap", "count": 1, "distances_Å": {"Ni–O": 1.963, "Ni–N": 2.184}, "Hirshfeld_charge_e": -0.53, "Hirshfeld_spin": 0.04}], "angles_degrees": {"H–Ni–N": [110], "H–Ni–O": [167], "N–Ni–O": [84]}, "zero_point_energy_eV": 4.802, "atoms_Å": "Ni 0.000 0.000 0.000; H 1.435 0.518 0.439; O -1.878 -0.196 -0.538; C -2.325 -1.487 -0.584; C -3.438 -1.675 -1.630; C -1.169 -2.459 -0.900; N -0.010 -2.183 -0.049; C -0.211 -2.605 1.329; C 1.224 -2.728 -0.586; H -2.770 -1.820 0.396; H -3.059 -1.397 -2.629; H -4.277 -1.002 -1.391; H -3.818 -2.714 -1.664; H -0.857 -2.274 -1.941; H -1.481 -3.527 -0.814; H 0.650 -2.283 1.932; H -0.326 -3.710 1.410; H -1.108 -2.121 1.738; H 2.067 -2.401 0.042; H 1.207 -3.841 -0.633; H 1.390 -2.329 -1.597"}}], "notes_on_the_results": {"doubts": ["In the reference determinant of B2GP-PLYP-D3(BJ), NiH(dmap)⁺ is a mixture of spins (⟨S²⟩ is 1.24, against 0.75 for a pure doublet), which makes B2GP-PLYP-D3(BJ) less sure.", "In the reference determinant of B2GP-PLYP-D3(BJ), Ni(dmap) is a mixture of spins (⟨S²⟩ is 1.64, against 0.75 for a pure doublet), which makes B2GP-PLYP-D3(BJ) less sure.", "In B2GP-PLYP-D3(BJ), Ni(dmap) slid away from the electronic state that it started in.", "The methods disagree on the spin of Ni(dmap)⁻: the singlet is lower in B2GP-PLYP-D3(BJ), by up to 0.66 eV. The relaxed Ni(dmap)⁻ is taken as the triplet in every method.", "In B2GP-PLYP-D3(BJ), Ni(dmap)⁻ slid away from the electronic state that it started in.", "In the reference determinant of B2GP-PLYP-D3(BJ), NiH is a mixture of spins (⟨S²⟩ is 1.41, against 0.75 for a pure doublet), which makes B2GP-PLYP-D3(BJ) less sure.", "The methods disagree on the spin of NiH⁻: the singlet is lower in B2GP-PLYP-D3(BJ), by up to 0.58 eV. The relaxed NiH⁻ is taken as the triplet in every method.", "In ωB97M-V, NiH(dmap)⁺ at the neutral's structure is a mixture of spins (⟨S²⟩ is 1.02, against 0.75 for a pure doublet), and no energy is corrected for that.", "In B2GP-PLYP-D3(BJ), NiH(dmap) at the anion's structure slid away from the electronic state that it started in."]}, "run_times": ["ωB97X-D3(BJ) relaxations of a neutral species, with its vibrations, and its single points in four functionals and with spin–orbit coupling, and its ions at that structure, its Hartree–Fock orbitals and its dipole in small fields, in PySCF, 3 runs (19 to 21 atoms): 1,452 to 4,049 s each on 8 vCPUs (AMD EPYC, Intel Xeon).", "search over the ions' shapes, conformers and spins, with the learned potential OrbMol-v2, 3 runs (19 to 21 atoms): 92 to 360 s each on 4 vCPUs (AMD EPYC).", "ωB97X-D3(BJ) relaxations of a cation, with its vibrations, and its single points in four functionals and with spin–orbit coupling, in PySCF, 3 runs (19 to 21 atoms): 939 to 2,906 s each on 8 vCPUs (AMD EPYC).", "ωB97X-D3(BJ) relaxations of an anion, with its vibrations, and its single points in four functionals and with spin–orbit coupling, in PySCF, 3 runs (19 to 21 atoms): 737 to 2,988 s each on 8 vCPUs (AMD EPYC).", "ωB97X-D3(BJ) relaxations of a neutral species, with its vibrations, and its single points in four functionals and with spin–orbit coupling, and its ions at that structure, its Hartree–Fock orbitals and its dipole in small fields, in PySCF, 2 runs (1 to 2 atoms): 6 to 129 s each on 4 vCPUs (AMD EPYC).", "ωB97X-D3(BJ) relaxations of a cation, with its vibrations, and its single points in four functionals and with spin–orbit coupling, in PySCF, 2 runs (1 to 2 atoms): 4 to 85 s each on 4 vCPUs (AMD EPYC, Intel Xeon).", "ωB97X-D3(BJ) relaxations of an anion, with its vibrations, and its single points in four functionals and with spin–orbit coupling, in PySCF, 2 runs (1 to 2 atoms): 4 to 106 s each on 4 vCPUs (AMD EPYC).", "search over shapes, conformers and spins, with the learned potential OrbMol-v2 (2 atoms): 8 s on 4 vCPUs (Intel Xeon)."]}